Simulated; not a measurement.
{"fragment": "CHOH", "formula": "CH2O", "covered_by": "(MeCp)*, 3 in the cell, or 1.9 a nm²", "abbreviations": {"MeCp": "methylcyclopentadienyl, C6H7"}, "face": "Rh(111)", "about": "Part of a network of reactions for the thermal atomic layer deposition of Rh on itself. The slab was cut from the crystal at rev-vdW-DF2's lattice (a = 3.811 Å), and is 6.6 Å thick, with its lowest 50% of atoms held. In rev-vdW-DF2's tests of this slab with Cl, CO and an adatom, a finer k-mesh than the energies' moved an energy of adsorption by up to 0.01 eV (0.6%), a wider cell (where the site was the same) by 0.04 eV (2.1%), and more held layers by 0.06 eV (3.0%), where the percentages are of those energies' mean size. The clean slab has no moment in rev-vdW-DF2, but r²SCAN+rVV10 has a magnetic state that is 3 meV an atom lower, which isn't used.", "method": "Plane-wave PAW DFT in our DFT code. rev-vdW-DF2 made the structures and vibrations, from starts that learned potentials proposed, and r²SCAN+rVV10, optB88-vdW and RPBE are single points on those structures. optB88-vdW is close kin to rev-vdW-DF2, so their agreement shows little. RPBE has no dispersion, so it binds large fragments too weakly, to the slab and to each other. A star marks what is adsorbed. Energies are electronic, with no zero-point energy unless they say so. PET-MAD ran with D3 dispersion. The slab is Rh100, with its lowest 50 atoms held, in a cell of 1.57 nm² by 25 Å, with a dipole correction. Its k-mesh is 2×2 shifted for structures and 3×3 for energies, which are extrapolated from a Gaussian smearing of 0.2 eV. Each energy had a search for lower electronic states. rev-vdW-DF2's also tested for a magnet, and the other methods have spin only where it found one. In a bond or a structure the slab's atoms are marked (s) and the layer's (l), and z is from the slab's highest atom under the layer alone. Atoms count as bonded within 1.22 times the sum of their covalent radii plus 0.1 Å, and hollows of different stacking aren't told apart. Wavenumbers are with the slab held still, so by the reduced mass the stretch of a bond to one of its atoms is too low, by up to about half where that atom is much the lighter. The layer is held still too, so the stretch of a heavy atom's bond to one of its light atoms can be several times too low. The layer's copies are spectators, and whatever the equation names is added to them. Every structure has that same count, which stay whole on the slab but are arranged anew, and its energy is taken against the layer alone, as its own search arranged it, which needn't be the lowest way. What is added can squeeze the spectators into the rest of a small cell, which can cost more than on a wide face at this coverage. Only a metal atom that is added, bare or in a complex, may bond to spectators, and not if one of its ligands is their like. Any other bond to one counts as another species, and so as another step. Whether such a layer would form, or last at a process's temperature, isn't tested here.", "the_layer_alone_in_rev-vdW-DF2": {"copies_by_their_bonds": {"C to 1 Rh (×5)": 3}}, "known_errors": ["Against 9 binding energies of H, O and small molecules on Ru, Rh and Ir, derived from measurements, the mean absolute error was 0.33 eV (29% of the mean size) in rev-vdW-DF2, 0.49 (43%) in r²SCAN+rVV10, 0.33 (29%) in optB88-vdW and 0.29 (25%) in RPBE. In rev-vdW-DF2, all of them were too strong. RPBE's error is mostly that of NH₃ and two alkanes, which it binds too weakly or not at all. In rev-vdW-DF2, 7 differences between them of over 0.2 eV (0.61 on average) were 25% off, and 100% had the right sign. So rev-vdW-DF2 missed our pass mark (0.2 eV and 25%, with differences under 50% off and 85% right in sign). Trends between faces are barely tested. No measured case had a halogen, a precursor or a large ligand, or was on Mo or a compound.", "That check is of clean faces. Among spectators only two values were checked, water's binding among O on Ru and CO's barrier to burning among O on Rh (with 0.44 of a layer, against the measured 0.5), and the mean absolute error was 0.18 eV (20% of the mean size) in rev-vdW-DF2, 0.33 (37%) in r²SCAN+rVV10, 0.18 (21%) in optB88-vdW and 0.27 (30%) in RPBE. These are too few for a pass.", "A lower arrangement may exist. A fragment that is no step's reactant has seldom had such a start.", "Of 161 random states and tops on covered faces, a search twice as long from another seed found one lower by over 0.1 eV for 29 (18%), by 1.12 eV at most, and only a higher one for 25. It found one for 1 of the 2 that had none.", "In 14 random cases with no spin in the narrower cells, VASP's r²SCAN+rVV10 gave the saddles' heights over their two ends within 0.008 eV of this program's on average (1.0% of their mean size), and 0.04 eV at worst."], "search": "The learned potential PET-MAD relaxed 73 starts, and then 32 changes to the lowest. Some were set aside, as it bonded to a spectator (1 start); it broke up (1 start). Another learned potential relaxed the lowest again. DFT relaxed 4 of the proposed structures.", "reaction": "CH4(g) + H2O(g) → CHOH* + 2 H2(g)", "its_energy_eV": {"covered": {"rev-vdW-DF2": 1.21, "r²SCAN+rVV10": 1.3, "optB88-vdW": 1.18, "RPBE": 2.07, "range": "0.89 eV, 62% of their mean size (0.12 eV without RPBE)", "signs": "agree"}, "clean": {"rev-vdW-DF2": 1.21, "r²SCAN+rVV10": 1.27, "optB88-vdW": 1.21, "RPBE": 1.91}}, "rise_from_the_clean_face_eV": {"rev-vdW-DF2": 0.0, "r²SCAN+rVV10": 0.03, "optB88-vdW": -0.03, "RPBE": 0.16, "range": "0.19 eV, of values near zero (0.06 eV without RPBE)", "signs": "too near zero to tell"}, "in_rev-vdW-DF2": {"bonded": "C to 2 Rh", "bonded_on_the_clean_face": "C to 2 Rh", "bonds_to_the_slab_Å": {"C1–Rh(s)": [2.05, 2.06]}, "own_bonds_Å": {"C1–H2": 1.11, "C1–O3": 1.38, "O3–H4": 0.99}, "bader_charge_e": -0.17, "bader_charges_e": {"C1": 0.33, "H2": 0.03, "O3": -1.05, "H4": 0.52}, "work_function_eV": {"the_layer_alone": 3.85, "with_it": 4.0}, "wavenumbers_cm-1": "97 132 282 331 421 486 787 1043 1130 1333 2857 3239", "to_the_nearest_spectators_Å": ["H4–H(l) 2.72", "H2–H(l) 2.86", "H4–H(l) 3.36"], "structure_Å": "C1 0.00 0.00 1.51; H2 -0.85 0.46 2.05; O3 0.85 -0.48 2.48; H4 1.66 -0.82 2.02; Rh(s) -0.56 -1.19 -0.07; Rh(s) 0.76 1.10 -0.05; H(l) 2.00 -3.50 2.33; H(l) -2.57 -1.76 2.63; H(l) 4.93 -0.38 2.64"}, "notes": ["Some of the clean face's values are from a cell of another width."], "run_times": ["a search for a fragment's layers with the learned potential PET-MAD (191 atoms): 3,828 s on 16 vCPUs (AMD EPYC).", "anneals by molecular dynamics, and relaxations with a learned potential, and not DFT (139 atoms): 109 s on one shared H100.", "relaxations with a learned potential, and not DFT, 2 runs (139 to 143 atoms): 1 to 2 s each on one shared H100.", "rev-vdW-DF2 relaxation of a slab in our DFT code, 8 runs (139 to 143 atoms): 261 to 644 s each on 16 vCPUs (AMD EPYC, Intel Xeon).", "a run of our DFT code that needed more memory (139 atoms): 1,418 s on 16 vCPUs (AMD EPYC).", "rev-vdW-DF2 single point on a slab in our DFT code, with a search for lower electronic states (139 atoms): 635 s on 32 vCPUs (AMD EPYC).", "a search for a fragment's poses with the learned potential PET-MAD (104 atoms): 295 s on 16 vCPUs (AMD EPYC).", "a search for a fragment's poses among spectators with the learned potential PET-MAD (143 atoms): 619 s on 16 vCPUs (Intel Xeon).", "rev-vdW-DF2 single point on a slab in our DFT code, with a search for lower electronic states, 3 runs (139 to 143 atoms): 92 to 1,336 s each on 16 vCPUs (AMD EPYC, Intel Xeon).", "r²SCAN+rVV10 single point on a slab in our DFT code, with a search for lower electronic states, 2 runs (139 to 143 atoms): 1,041 to 1,138 s each on 16 vCPUs (Intel Xeon).", "optB88-vdW single point on a slab in our DFT code, with a search for lower electronic states, 2 runs (139 to 143 atoms): 183 to 456 s each on 16 vCPUs (Intel Xeon).", "RPBE single point on a slab in our DFT code, with a search for lower electronic states, 2 runs (139 to 143 atoms): 117 to 132 s each on 16 vCPUs (AMD EPYC, Intel Xeon).", "rev-vdW-DF2 force constants of an adsorbate by finite differences in our DFT code (143 atoms): 1,824 s on 16 vCPUs (Intel Xeon)."]}